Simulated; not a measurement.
{"material": "amorphous Ga₀.₉Si₀.₁O₁.₅₅ on 4H-SiC", "family": "amorphous insulators on GaN and silicon carbide", "design": {"channel": "4H-SiC", "host": "Ga", "guest": "Si", "share": 0.1, "nitrogen": 0}, "what": "one periodic stack of amorphous Ga₀.₉Si₀.₁O₁.₅₅ and 4H-SiC(0001), with two interfaces", "formula": "Ga40C120H24O80Si124", "method": "Quenched from the melt with the learned potential PET-MAD, and partly relaxed in r²SCAN with the channel's inner planes held. The barriers use this stack's line-up, HSE06 edges for the channel, and dielectric-dependent PBE0 edges for the vibrating glass. The channel is two mirrored halves, whose backs are capped with hydrogen and face each other across a gap.", "check_against_measurements": {"summary": "Barriers for holes were compared with 18 photoemission values from three groups, mostly of simple oxides on GaN. A change of insulator within one group's values was 0.63 eV off, against 1.03 eV for predicting no change, but among the metal oxides alone it was hardly better than predicting no change. Barriers for electrons failed the same check (1.6 eV off, no better than no change), and oxynitrides, the interface's own dipole and the other properties are unchecked.", "properties": {"barrier for holes": {"bar": "missed, with an error in a change of 0.63 eV, where 0.5 was allowed and predicting no change gives 1.03", "least_change_taken_as_resolved": "0.65 eV"}}, "failed": {"barrier for electrons": "an error in a change of 1.63 eV, against a bar of 0.50 and 1.60 for predicting no change"}}, "known_limit": "Against 12 measured cases on GaN and SiC, ten of this method's conduction edges were within about 0.8 eV, as often high as low. MgO's was about 3 eV too low, and that of an oxide of Al and Ti 1.5 eV too high. So a change in the barrier for electrons between insulators was no better than predicting none.", "caveats": ["By our own rule, a cell is partly crystallised if its cations' strongest Bragg peak is over half a perfect crystal's. Glassy ones have 0.15 to 0.4 of it, and some lie between.", "The hybrid's gaps of these glasses can miss those of real films by about 2 eV either way. Silica's is 9.9 eV against a measured 8.9 (Afanas'ev and Stesmans, 2000), and MgO's barriers on GaN are 2.3 eV for holes and 0.1 for electrons, against a measured 1.2 and 2.8 (Supardan and colleagues, 2019)."], "quench_ps": 14.7, "partly_crystallised": false, "strongest_bragg_peak_of_the_cations": 0.467, "barriers_ev": {"electrons": 0.066, "holes": 1.962}, "r2scan_gap_at_one_k_point_ev": 2.204, "largest_force_left_ev_angstrom": 0.048, "structure_from_learned_potential": {"lattice_angstrom": [[9.228, 5.328, 0.0], [-9.228, 5.328, 0.0], [0.0, 0.0, 45.043]], "sites_fractional": [["Si", 0.002, 0.5029, 0.6094], ["Si", 0.1634, 0.8318, 0.6094], ["Si", 0.9967, 0.9998, 0.6085], ["Si", 0.1666, 0.3341, 0.6085], ["Si", 0.3311, 0.6652, 0.6086], ["Si", 0.334, 0.1695, 0.6086], ["Si", 0.5005, 0.5022, 0.6081], ["Si", 0.6659, 0.8345, 0.6079], ["Si", 0.5015, 0.0043, 0.6094], ["Si", 0.6661, 0.3354, 0.609], ["Si", 0.8324, 0.6692, 0.6085], ["Si", 0.832, 0.1665, 0.6092], ["C", 0.1671, 0.6673, 0.5944], ["C", 0.3328, 0.0009, 0.5957], ["C", 0.1655, 0.1669, 0.5951], ["C", 0.3331, 0.4998, 0.5944], ["C", 0.4985, 0.8347, 0.5954], ["C", 0.5003, 0.3358, 0.5943], ["C", 0.6662, 0.6681, 0.5943], ["C", 0.8313, 0.0006, 0.5941], ["C", 0.6675, 0.1694, 0.5948], ["C", 0.8341, 0.5022, 0.5955], ["C", 0.9982, 0.8343, 0.5946], ["C", 0.9995, 0.3341, 0.5954], ["Si", 0.1668, 0.6667, 0.5528], ["Si", 0.3333, 0.0, 0.5532], ["Si", 0.1664, 0.1666, 0.5528], ["Si", 0.3331, 0.4997, 0.5525], ["Si", 0.4995, 0.8337, 0.5529], ["Si", 0.5001, 0.3338, 0.5526], ["Si", 0.6667, 0.6669, 0.5524], ["Si", 0.8328, 0.0, 0.5525], ["Si", 0.6669, 0.1672, 0.5529], ["Si", 0.8336, 0.5004, 0.553], ["Si", 0.9996, 0.8334, 0.5527], ["Si", 0.9998, 0.3335, 0.553], ["C", 0.1667, 0.5, 0.5386], ["C", 0.3333, 0.8333, 0.5386], ["C", 0.1667, 1.0, 0.5386], ["C", 0.3333, 0.3333, 0.5386], ["C", 0.5, 0.6667, 0.5386], ["C", 0.5, 0.1667, 0.5386], ["C", 0.6667, 0.5, 0.5386], ["C", 0.8333, 0.8333, 0.5386], ["C", 0.6667, 1.0, 0.5386], ["C", 0.8333, 0.3333, 0.5386], ["C", 0.0, 0.6667, 0.5386], ["C", 0.0, 0.1667, 0.5386], ["Si", 0.1667, 0.5, 0.4966], ["Si", 0.3333, 0.8333, 0.4966], ["Si", 0.1667, 1.0, 0.4966], ["Si", 0.3333, 0.3333, 0.4966], ["Si", 0.5, 0.6667, 0.4966], ["Si", 0.5, 0.1667, 0.4966], ["Si", 0.6667, 0.5, 0.4966], ["Si", 0.8333, 0.8333, 0.4966], ["Si", 0.6667, 1.0, 0.4966], ["Si", 0.8333, 0.3333, 0.4966], ["Si", 0.0, 0.6667, 0.4966], ["Si", 0.0, 0.1667, 0.4966], ["C", 0.1667, 0.6667, 0.4826], ["C", 0.3333, 0.0, 0.4826], ["C", 0.1667, 0.1667, 0.4826], ["C", 0.3333, 0.5, 0.4826], ["C", 0.5, 0.8333, 0.4826], ["C", 0.5, 0.3333, 0.4826], ["C", 0.6667, 0.6667, 0.4826], ["C", 0.8333, 0.0, 0.4826], ["C", 0.6667, 0.1667, 0.4826], ["C", 0.8333, 0.5, 0.4826], ["C", 0.0, 0.8333, 0.4826], ["C", 0.0, 0.3333, 0.4826], ["Si", 0.1667, 0.6667, 0.4407], ["Si", 0.3333, 0.0, 0.4407], ["Si", 0.1667, 0.1667, 0.4407], ["Si", 0.3333, 0.5, 0.4407], ["Si", 0.5, 0.8333, 0.4407], ["Si", 0.5, 0.3333, 0.4407], ["Si", 0.6667, 0.6667, 0.4407], ["Si", 0.8333, 0.0, 0.4407], ["Si", 0.6667, 0.1667, 0.4407], ["Si", 0.8333, 0.5, 0.4407], ["Si", 0.0, 0.8333, 0.4407], ["Si", 0.0, 0.3333, 0.4407], ["C", 1.0, 0.5, 0.4269], ["C", 0.1667, 0.8333, 0.4269], ["C", 0.0, 0.0, 0.4269], ["C", 0.1667, 0.3333, 0.4269], ["C", 0.3333, 0.6667, 0.4269], ["C", 0.3333, 0.1667, 0.4269], ["C", 0.5, 0.5, 0.4269], ["C", 0.6667, 0.8333, 0.4269], ["C", 0.5, 1.0, 0.4269], ["C", 0.6667, 0.3333, 0.4269], ["C", 0.8333, 0.6667, 0.4269], ["C", 0.8333, 0.1667, 0.4269], ["Si", 1.0, 0.5, 0.3848], ["Si", 0.1667, 0.8333, 0.3848], ["Si", 0.0, 0.0, 0.3848], ["Si", 0.1667, 0.3333, 0.3848], ["Si", 0.3333, 0.6667, 0.3848], ["Si", 0.3333, 0.1667, 0.3848], ["Si", 0.5, 0.5, 0.3848], ["Si", 0.6667, 0.8333, 0.3848], ["Si", 0.5, 1.0, 0.3848], ["Si", 0.6667, 0.3333, 0.3848], ["Si", 0.8333, 0.6667, 0.3848], ["Si", 0.8333, 0.1667, 0.3848], ["C", 0.1667, 0.6667, 0.3708], ["C", 0.3333, 0.0, 0.3708], ["C", 0.1667, 0.1667, 0.3708], ["C", 0.3333, 0.5, 0.3708], ["C", 0.5, 0.8333, 0.3708], ["C", 0.5, 0.3333, 0.3708], ["C", 0.6667, 0.6667, 0.3708], ["C", 0.8333, 0.0, 0.3708], ["C", 0.6667, 0.1667, 0.3708], ["C", 0.8333, 0.5, 0.3708], ["C", 0.0, 0.8333, 0.3708], ["C", 0.0, 0.3333, 0.3708], ["H", 0.1667, 0.6667, 0.347], ["H", 0.3333, 0.0, 0.347], ["H", 0.1667, 0.1667, 0.347], ["H", 0.3333, 0.5, 0.347], ["H", 0.5, 0.8333, 0.347], ["H", 0.5, 0.3333, 0.347], ["H", 0.6667, 0.6667, 0.347], ["H", 0.8333, 0.0, 0.347], ["H", 0.6667, 0.1667, 0.347], ["H", 0.8333, 0.5, 0.347], ["H", 0.0, 0.8333, 0.347], ["H", 0.0, 0.3333, 0.347], ["Si", 0.0014, 0.5061, 0.0003], ["Si", 0.1685, 0.8367, 0.999], ["Si", 0.0017, 0.0037, 0.9999], ["Si", 0.1663, 0.3361, 0.0007], ["Si", 0.3289, 0.6668, 0.0008], ["Si", 0.3368, 0.1702, 0.9998], ["Si", 0.4992, 0.5012, 0.0019], ["Si", 0.6659, 0.833, 0.9998], ["Si", 0.5004, 0.0023, 1.0], ["Si", 0.6692, 0.338, 0.0011], ["Si", 0.8336, 0.6712, 0.9995], ["Si", 0.8356, 0.1725, 0.0002], ["C", 0.1664, 0.6706, 0.0141], ["C", 0.334, 0.0026, 0.0135], ["C", 0.1695, 0.1708, 0.0137], ["C", 0.3322, 0.5023, 0.0142], ["C", 0.4987, 0.8338, 0.0133], ["C", 0.5012, 0.3358, 0.0144], ["C", 0.6665, 0.6684, 0.0143], ["C", 0.8324, 0.0025, 0.0133], ["C", 0.6676, 0.1687, 0.0138], ["C", 0.8354, 0.5051, 0.0142], ["C", 0.0021, 0.8367, 0.0132], ["C", 0.0011, 0.338, 0.0143], ["Si", 0.1664, 0.6674, 0.0561], ["Si", 0.3331, 0.0004, 0.0557], ["Si", 0.1672, 0.1673, 0.0558], ["Si", 0.3329, 0.5003, 0.0563], ["Si", 0.4998, 0.8334, 0.0557], ["Si", 0.5001, 0.3335, 0.0562], ["Si", 0.667, 0.6671, 0.0561], ["Si", 0.833, 0.0004, 0.0556], ["Si", 0.6669, 0.1668, 0.0559], ["Si", 0.8339, 0.5011, 0.0559], ["Si", 0.0006, 0.8339, 0.0555], ["Si", 0.0, 0.334, 0.0561], ["C", 0.1667, 0.5, 0.0698], ["C", 0.3333, 0.8333, 0.0698], ["C", 0.1667, 1.0, 0.0698], ["C", 0.3333, 0.3333, 0.0698], ["C", 0.5, 0.6667, 0.0698], ["C", 0.5, 0.1667, 0.0698], ["C", 0.6667, 0.5, 0.0698], ["C", 0.8333, 0.8333, 0.0698], ["C", 0.6667, 1.0, 0.0698], ["C", 0.8333, 0.3333, 0.0698], ["C", 0.0, 0.6667, 0.0698], ["C", 0.0, 0.1667, 0.0698], ["Si", 0.1667, 0.5, 0.1118], ["Si", 0.3333, 0.8333, 0.1118], ["Si", 0.1667, 1.0, 0.1118], ["Si", 0.3333, 0.3333, 0.1118], ["Si", 0.5, 0.6667, 0.1118], ["Si", 0.5, 0.1667, 0.1118], ["Si", 0.6667, 0.5, 0.1118], ["Si", 0.8333, 0.8333, 0.1118], ["Si", 0.6667, 1.0, 0.1118], ["Si", 0.8333, 0.3333, 0.1118], ["Si", 0.0, 0.6667, 0.1118], ["Si", 0.0, 0.1667, 0.1118], ["C", 0.1667, 0.6667, 0.1258], ["C", 0.3333, 0.0, 0.1258], ["C", 0.1667, 0.1667, 0.1258], ["C", 0.3333, 0.5, 0.1258], ["C", 0.5, 0.8333, 0.1258], ["C", 0.5, 0.3333, 0.1258], ["C", 0.6667, 0.6667, 0.1258], ["C", 0.8333, 0.0, 0.1258], ["C", 0.6667, 0.1667, 0.1258], ["C", 0.8333, 0.5, 0.1258], ["C", 0.0, 0.8333, 0.1258], ["C", 0.0, 0.3333, 0.1258], ["Si", 0.1667, 0.6667, 0.1677], ["Si", 0.3333, 0.0, 0.1677], ["Si", 0.1667, 0.1667, 0.1677], ["Si", 0.3333, 0.5, 0.1677], ["Si", 0.5, 0.8333, 0.1677], ["Si", 0.5, 0.3333, 0.1677], ["Si", 0.6667, 0.6667, 0.1677], ["Si", 0.8333, 0.0, 0.1677], ["Si", 0.6667, 0.1667, 0.1677], ["Si", 0.8333, 0.5, 0.1677], ["Si", 0.0, 0.8333, 0.1677], ["Si", 0.0, 0.3333, 0.1677], ["C", 1.0, 0.5, 0.1816], ["C", 0.1667, 0.8333, 0.1816], ["C", 0.0, 0.0, 0.1816], ["C", 0.1667, 0.3333, 0.1816], ["C", 0.3333, 0.6667, 0.1816], ["C", 0.3333, 0.1667, 0.1816], ["C", 0.5, 0.5, 0.1816], ["C", 0.6667, 0.8333, 0.1816], ["C", 0.5, 1.0, 0.1816], ["C", 0.6667, 0.3333, 0.1816], ["C", 0.8333, 0.6667, 0.1816], ["C", 0.8333, 0.1667, 0.1816], ["Si", 1.0, 0.5, 0.2236], ["Si", 0.1667, 0.8333, 0.2236], ["Si", 0.0, 0.0, 0.2236], ["Si", 0.1667, 0.3333, 0.2236], ["Si", 0.3333, 0.6667, 0.2236], ["Si", 0.3333, 0.1667, 0.2236], ["Si", 0.5, 0.5, 0.2236], ["Si", 0.6667, 0.8333, 0.2236], ["Si", 0.5, 1.0, 0.2236], ["Si", 0.6667, 0.3333, 0.2236], ["Si", 0.8333, 0.6667, 0.2236], ["Si", 0.8333, 0.1667, 0.2236], ["C", 0.1667, 0.6667, 0.2376], ["C", 0.3333, 0.0, 0.2376], ["C", 0.1667, 0.1667, 0.2376], ["C", 0.3333, 0.5, 0.2376], ["C", 0.5, 0.8333, 0.2376], ["C", 0.5, 0.3333, 0.2376], ["C", 0.6667, 0.6667, 0.2376], ["C", 0.8333, 0.0, 0.2376], ["C", 0.6667, 0.1667, 0.2376], ["C", 0.8333, 0.5, 0.2376], ["C", 0.0, 0.8333, 0.2376], ["C", 0.0, 0.3333, 0.2376], ["H", 0.1667, 0.6667, 0.2614], ["H", 0.3333, 0.0, 0.2614], ["H", 0.1667, 0.1667, 0.2614], ["H", 0.3333, 0.5, 0.2614], ["H", 0.5, 0.8333, 0.2614], ["H", 0.5, 0.3333, 0.2614], ["H", 0.6667, 0.6667, 0.2614], ["H", 0.8333, 0.0, 0.2614], ["H", 0.6667, 0.1667, 0.2614], ["H", 0.8333, 0.5, 0.2614], ["H", 0.0, 0.8333, 0.2614], ["H", 0.0, 0.3333, 0.2614], ["O", 0.6055, 0.7251, 0.8137], ["Ga", 0.1773, 0.6942, 0.9378], ["O", 0.2317, 0.8782, 0.7938], ["O", 0.5018, 0.34, 0.6892], ["Ga", 0.7129, 0.6879, 0.9361], ["Ga", 0.8441, 0.8469, 0.6722], ["O", 0.162, 0.6633, 0.6927], ["O", 0.1442, 0.9469, 0.8526], ["O", 0.8042, 0.0174, 0.8016], ["O", 0.9944, 0.8369, 0.6928], ["O", 0.6458, 0.3364, 0.8526], ["Ga", 0.5391, 0.1591, 0.8261], ["O", 0.6326, 0.143, 0.6953], ["Ga", 0.3304, 0.8163, 0.8169], ["Ga", 0.4785, 0.3487, 0.9367], ["O", 0.4911, 0.6474, 0.7478], ["O", 0.6571, 0.3379, 0.6454], ["O", 0.1277, 0.5931, 0.904], ["Si", 0.2696, 0.0654, 0.8732], ["O", 0.3556, 0.1756, 0.9633], ["Ga", 0.1424, 0.9721, 0.8134], ["O", 0.7582, 0.8116, 0.9025], ["O", 0.672, 0.0007, 0.9121], ["O", 0.3086, 0.6503, 0.9634], ["O", 0.1623, 0.5008, 0.7434], ["Ga", 0.3376, 0.0144, 0.7594], ["O", 0.0041, 0.5137, 0.9633], ["Ga", 0.3384, 0.5118, 0.9416], ["Ga", 0.5995, 0.5489, 0.8257], ["Ga", 0.9931, 0.162, 0.6712], ["Ga", 0.3358, 0.8384, 0.6995], ["O", 0.9827, 0.9997, 0.6446], ["O", 0.8276, 0.0016, 0.69], ["O", 0.8307, 0.6794, 0.9638], ["O", 0.8272, 0.3661, 0.9062], ["O", 0.8562, 0.1976, 0.9632], ["O", 0.2306, 0.018, 0.9075], ["Ga", 0.3282, 0.3213, 0.6725], ["Ga", 0.838, 0.5155, 0.7321], ["Ga", 0.9511, 0.0152, 0.7779], ["O", 0.5029, 0.1731, 0.7437], ["O", 0.9907, 0.508, 0.8489], ["O", 0.8313, 0.1562, 0.6456], ["Ga", 0.6694, 0.9144, 0.8303], ["Ga", 0.5395, 0.871, 0.9376], ["Ga", 0.3218, 0.3898, 0.8743], ["O", 0.9866, 0.6268, 0.7604], ["O", 0.3116, 0.2262, 0.8628], ["O", 0.3203, 0.8402, 0.7414], ["O", 0.9595, 0.113, 0.9078], ["O", 0.3061, 0.3241, 0.7479], ["O", 0.1364, 0.1317, 0.7982], ["O", 0.1676, 0.3351, 0.6456], ["O", 0.1602, 0.1712, 0.6907], ["Ga", 0.6666, 0.0082, 0.6722], ["Ga", 0.6689, 0.4942, 0.6705], ["O", 0.3679, 0.863, 0.9182], ["O", 0.9538, 0.8598, 0.8018], ["Ga", 0.0091, 0.1675, 0.9448], ["O", 0.4845, 0.4934, 0.9651], ["O", 0.1839, 0.8367, 0.9624], ["O", 0.4204, 0.0526, 0.8639], ["O", 0.5232, 0.8119, 0.8634], ["Ga", 0.4494, 0.6275, 0.788], ["Ga", 0.3195, 0.2692, 0.7847], ["O", 0.4974, 0.9951, 0.9635], ["Ga", 0.6794, 0.7088, 0.7332], ["Ga", 0.0158, 0.6878, 0.6718], ["Ga", 0.1817, 0.6732, 0.7594], ["Ga", 0.8355, 0.3565, 0.9448], ["O", 0.8248, 0.6702, 0.6457], ["O", 0.5096, 0.2176, 0.9161], ["O", 0.518, 0.0229, 0.6458], ["O", 0.8415, 0.5396, 0.6922], ["O", 0.6768, 0.3429, 0.9652], ["O", 0.7703, 0.5632, 0.813], ["Ga", 0.5696, 0.6959, 0.8842], ["Ga", 0.663, 0.3558, 0.8934], ["O", 0.4021, 0.1589, 0.8002], ["Si", 0.1376, 0.5689, 0.8681], ["O", 0.3363, 0.5006, 0.6906], ["O", 0.2495, 0.7395, 0.8548], ["O", 0.2177, 0.4748, 0.8651], ["O", 0.5033, 0.8342, 0.69], ["Ga", 0.3252, 0.4831, 0.7319], ["O", 0.4804, 0.6765, 0.9206], ["O", 0.6406, 0.5057, 0.9167], ["O", 0.6626, 0.0548, 0.7505], ["O", 0.2982, 0.6636, 0.7928], ["O", 0.665, 0.6801, 0.6918], ["O", 0.345, 0.1842, 0.6448], ["O", 0.1646, 0.3404, 0.9633], ["O", 0.522, 0.5309, 0.8639], ["Ga", 0.497, 0.6741, 0.6694], ["O", 0.4277, 0.4525, 0.8036], ["O", 0.6556, 0.8191, 0.9632], ["O", 0.3286, 0.0063, 0.692], ["O", 0.5058, 0.5119, 0.6453], ["O", 0.0237, 0.332, 0.6929], ["O", 0.7357, 0.2586, 0.8076], ["Ga", 0.1575, 0.5047, 0.6707], ["O", 0.0138, 0.5137, 0.6458], ["Ga", 0.7826, 0.1515, 0.7815], ["Ga", 0.9938, 0.3264, 0.7326], ["Ga", 0.8195, 0.432, 0.8298], ["Si", 0.8029, 0.9922, 0.8952], ["O", 0.7191, 0.5697, 0.7509], ["Ga", 0.3675, 0.0385, 0.9347], ["Si", 0.6412, 0.1692, 0.7313], ["O", 0.8023, 0.0017, 0.8603], ["O", 0.1732, 0.0092, 0.7461], ["O", 0.0035, 0.0165, 0.9644], ["O", 0.3295, 0.374, 0.9161], ["O", 0.9586, 0.198, 0.762], ["O", 0.8364, 0.847, 0.7531], ["Ga", 0.1601, 0.0083, 0.7058], ["Ga", 0.4884, 0.1647, 0.6711], ["O", 0.3302, 0.648, 0.6451], ["Ga", 0.8681, 0.7035, 0.7779], ["Ga", 0.409, 0.882, 0.8774], ["O", 0.1493, 0.8205, 0.6447], ["O", 0.8056, 0.3273, 0.7375], ["O", 0.5224, 0.9688, 0.8195], ["O", 0.6619, 0.8299, 0.6449]]}, "structure_after_r2scan": {"lattice_angstrom": [[9.228, 5.328, 0.0], [-9.228, 5.328, 0.0], [0.0, 0.0, 45.043]], "sites_fractional": [["Si", 0.0017, 0.5009, 0.6092], ["Si", 0.1631, 0.8296, 0.6092], ["Si", 0.9964, 0.9977, 0.6082], ["Si", 0.1661, 0.3319, 0.6081], ["Si", 0.3307, 0.663, 0.6085], ["Si", 0.3336, 0.1671, 0.6083], ["Si", 0.4998, 0.4998, 0.6077], ["Si", 0.6653, 0.8324, 0.6076], ["Si", 0.501, 0.0022, 0.609], ["Si", 0.6658, 0.3333, 0.6087], ["Si", 0.8321, 0.6672, 0.6082], ["Si", 0.8316, 0.1643, 0.609], ["C", 0.1668, 0.6655, 0.5943], ["C", 0.3322, 0.9988, 0.5956], ["C", 0.1653, 0.165, 0.5949], ["C", 0.3326, 0.498, 0.5943], ["C", 0.4979, 0.8327, 0.5953], ["C", 0.4999, 0.3338, 0.5941], ["C", 0.6657, 0.6662, 0.5942], ["C", 0.831, 0.9987, 0.594], ["C", 0.6672, 0.1676, 0.5947], ["C", 0.8339, 0.5005, 0.5954], ["C", 0.9981, 0.8326, 0.5945], ["C", 0.9991, 0.3323, 0.5953], ["Si", 0.1668, 0.6664, 0.5527], ["Si", 0.3331, 0.9996, 0.5531], ["Si", 0.1664, 0.1663, 0.5528], ["Si", 0.333, 0.4993, 0.5525], ["Si", 0.4993, 0.8333, 0.5529], ["Si", 0.5, 0.3335, 0.5525], ["Si", 0.6667, 0.6666, 0.5524], ["Si", 0.8327, 0.9996, 0.5525], ["Si", 0.6669, 0.167, 0.5528], ["Si", 0.8336, 0.5001, 0.553], ["Si", 0.9995, 0.8331, 0.5527], ["Si", 0.9997, 0.3331, 0.553], ["C", 0.1667, 0.5, 0.5386], ["C", 0.3333, 0.8333, 0.5386], ["C", 0.1667, 1.0, 0.5386], ["C", 0.3333, 0.3333, 0.5386], ["C", 0.5, 0.6667, 0.5386], ["C", 0.5, 0.1667, 0.5386], ["C", 0.6667, 0.5, 0.5386], ["C", 0.8333, 0.8333, 0.5386], ["C", 0.6667, 1.0, 0.5386], ["C", 0.8333, 0.3333, 0.5386], ["C", 0.0, 0.6667, 0.5386], ["C", 0.0, 0.1667, 0.5386], ["Si", 0.1667, 0.5, 0.4966], ["Si", 0.3333, 0.8333, 0.4966], ["Si", 0.1667, 1.0, 0.4966], ["Si", 0.3333, 0.3333, 0.4966], ["Si", 0.5, 0.6667, 0.4966], ["Si", 0.5, 0.1667, 0.4966], ["Si", 0.6667, 0.5, 0.4966], ["Si", 0.8333, 0.8333, 0.4966], ["Si", 0.6667, 1.0, 0.4966], ["Si", 0.8333, 0.3333, 0.4966], ["Si", 0.0, 0.6667, 0.4966], ["Si", 0.0, 0.1667, 0.4966], ["C", 0.1667, 0.6667, 0.4826], ["C", 0.3333, 0.0, 0.4826], ["C", 0.1667, 0.1667, 0.4826], ["C", 0.3333, 0.5, 0.4826], ["C", 0.5, 0.8333, 0.4826], ["C", 0.5, 0.3333, 0.4826], ["C", 0.6667, 0.6667, 0.4826], ["C", 0.8333, 0.0, 0.4826], ["C", 0.6667, 0.1667, 0.4826], ["C", 0.8333, 0.5, 0.4826], ["C", 0.0, 0.8333, 0.4826], ["C", 0.0, 0.3333, 0.4826], ["Si", 0.1667, 0.6667, 0.4407], ["Si", 0.3333, 0.0, 0.4407], ["Si", 0.1667, 0.1667, 0.4407], ["Si", 0.3333, 0.5, 0.4407], ["Si", 0.5, 0.8333, 0.4407], ["Si", 0.5, 0.3333, 0.4407], ["Si", 0.6667, 0.6667, 0.4407], ["Si", 0.8333, 0.0, 0.4407], ["Si", 0.6667, 0.1667, 0.4407], ["Si", 0.8333, 0.5, 0.4407], ["Si", 0.0, 0.8333, 0.4407], ["Si", 0.0, 0.3333, 0.4407], ["C", 1.0, 0.5, 0.4269], ["C", 0.1667, 0.8333, 0.4269], ["C", 0.0, 0.0, 0.4269], ["C", 0.1667, 0.3333, 0.4269], ["C", 0.3333, 0.6667, 0.4269], ["C", 0.3333, 0.1667, 0.4269], ["C", 0.5, 0.5, 0.4269], ["C", 0.6667, 0.8333, 0.4269], ["C", 0.5, 1.0, 0.4269], ["C", 0.6667, 0.3333, 0.4269], ["C", 0.8333, 0.6667, 0.4269], ["C", 0.8333, 0.1667, 0.4269], ["Si", 1.0, 0.5, 0.3848], ["Si", 0.1667, 0.8333, 0.3848], ["Si", 0.0, 0.0, 0.3848], ["Si", 0.1667, 0.3333, 0.3848], ["Si", 0.3333, 0.6667, 0.3848], ["Si", 0.3333, 0.1667, 0.3848], ["Si", 0.5, 0.5, 0.3848], ["Si", 0.6667, 0.8333, 0.3848], ["Si", 0.5, 1.0, 0.3848], ["Si", 0.6667, 0.3333, 0.3848], ["Si", 0.8333, 0.6667, 0.3848], ["Si", 0.8333, 0.1667, 0.3848], ["C", 0.1667, 0.6667, 0.3708], ["C", 0.3333, 0.0, 0.3708], ["C", 0.1667, 0.1667, 0.3708], ["C", 0.3333, 0.5, 0.3708], ["C", 0.5, 0.8333, 0.3708], ["C", 0.5, 0.3333, 0.3708], ["C", 0.6667, 0.6667, 0.3708], ["C", 0.8333, 0.0, 0.3708], ["C", 0.6667, 0.1667, 0.3708], ["C", 0.8333, 0.5, 0.3708], ["C", 0.0, 0.8333, 0.3708], ["C", 0.0, 0.3333, 0.3708], ["H", 0.1667, 0.6667, 0.347], ["H", 0.3333, 0.0, 0.347], ["H", 0.1667, 0.1667, 0.347], ["H", 0.3333, 0.5, 0.347], ["H", 0.5, 0.8333, 0.347], ["H", 0.5, 0.3333, 0.347], ["H", 0.6667, 0.6667, 0.347], ["H", 0.8333, 0.0, 0.347], ["H", 0.6667, 0.1667, 0.347], ["H", 0.8333, 0.5, 0.347], ["H", 0.0, 0.8333, 0.347], ["H", 0.0, 0.3333, 0.347], ["Si", 0.0011, 0.5032, 0.0001], ["Si", 0.1688, 0.8335, 0.9987], ["Si", 0.0012, 0.0004, 0.9997], ["Si", 0.1657, 0.3325, 0.0003], ["Si", 0.3294, 0.6633, 0.0006], ["Si", 0.3363, 0.1665, 0.9997], ["Si", 0.4999, 0.4981, 0.0017], ["Si", 0.6655, 0.8302, 0.9998], ["Si", 0.5005, 0.9991, 0.9996], ["Si", 0.6689, 0.3348, 0.0008], ["Si", 0.8326, 0.6677, 0.9991], ["Si", 0.8357, 0.1694, 0.0001], ["C", 0.1667, 0.6676, 0.0139], ["C", 0.3339, 0.9995, 0.0134], ["C", 0.169, 0.1676, 0.0136], ["C", 0.3325, 0.4991, 0.014], ["C", 0.4984, 0.8311, 0.0133], ["C", 0.5011, 0.3328, 0.0143], ["C", 0.6662, 0.6658, 0.0142], ["C", 0.8324, 0.9999, 0.0132], ["C", 0.6674, 0.1659, 0.0136], ["C", 0.835, 0.5022, 0.014], ["C", 0.0019, 0.8335, 0.0128], ["C", 0.0012, 0.3355, 0.0141], ["Si", 0.1664, 0.6669, 0.0559], ["Si", 0.333, 0.9997, 0.0556], ["Si", 0.1672, 0.1668, 0.0557], ["Si", 0.3329, 0.4997, 0.0561], ["Si", 0.4996, 0.8328, 0.0557], ["Si", 0.5002, 0.333, 0.0561], ["Si", 0.6669, 0.6665, 0.056], ["Si", 0.8329, 0.9999, 0.0555], ["Si", 0.6668, 0.1662, 0.0557], ["Si", 0.8338, 0.5007, 0.0558], ["Si", 0.0006, 0.8332, 0.0553], ["Si", 0.0001, 0.3337, 0.056], ["C", 0.1667, 0.5, 0.0698], ["C", 0.3333, 0.8333, 0.0698], ["C", 0.1667, 1.0, 0.0698], ["C", 0.3333, 0.3333, 0.0698], ["C", 0.5, 0.6667, 0.0698], ["C", 0.5, 0.1667, 0.0698], ["C", 0.6667, 0.5, 0.0698], ["C", 0.8333, 0.8333, 0.0698], ["C", 0.6667, 1.0, 0.0698], ["C", 0.8333, 0.3333, 0.0698], ["C", 0.0, 0.6667, 0.0698], ["C", 0.0, 0.1667, 0.0698], ["Si", 0.1667, 0.5, 0.1118], ["Si", 0.3333, 0.8333, 0.1118], ["Si", 0.1667, 1.0, 0.1118], ["Si", 0.3333, 0.3333, 0.1118], ["Si", 0.5, 0.6667, 0.1118], ["Si", 0.5, 0.1667, 0.1118], ["Si", 0.6667, 0.5, 0.1118], ["Si", 0.8333, 0.8333, 0.1118], ["Si", 0.6667, 1.0, 0.1118], ["Si", 0.8333, 0.3333, 0.1118], ["Si", 0.0, 0.6667, 0.1118], ["Si", 0.0, 0.1667, 0.1118], ["C", 0.1667, 0.6667, 0.1258], ["C", 0.3333, 0.0, 0.1258], ["C", 0.1667, 0.1667, 0.1258], ["C", 0.3333, 0.5, 0.1258], ["C", 0.5, 0.8333, 0.1258], ["C", 0.5, 0.3333, 0.1258], ["C", 0.6667, 0.6667, 0.1258], ["C", 0.8333, 0.0, 0.1258], ["C", 0.6667, 0.1667, 0.1258], ["C", 0.8333, 0.5, 0.1258], ["C", 0.0, 0.8333, 0.1258], ["C", 0.0, 0.3333, 0.1258], ["Si", 0.1667, 0.6667, 0.1677], ["Si", 0.3333, 0.0, 0.1677], ["Si", 0.1667, 0.1667, 0.1677], ["Si", 0.3333, 0.5, 0.1677], ["Si", 0.5, 0.8333, 0.1677], ["Si", 0.5, 0.3333, 0.1677], ["Si", 0.6667, 0.6667, 0.1677], ["Si", 0.8333, 0.0, 0.1677], ["Si", 0.6667, 0.1667, 0.1677], ["Si", 0.8333, 0.5, 0.1677], ["Si", 0.0, 0.8333, 0.1677], ["Si", 0.0, 0.3333, 0.1677], ["C", 1.0, 0.5, 0.1816], ["C", 0.1667, 0.8333, 0.1816], ["C", 0.0, 0.0, 0.1816], ["C", 0.1667, 0.3333, 0.1816], ["C", 0.3333, 0.6667, 0.1816], ["C", 0.3333, 0.1667, 0.1816], ["C", 0.5, 0.5, 0.1816], ["C", 0.6667, 0.8333, 0.1816], ["C", 0.5, 1.0, 0.1816], ["C", 0.6667, 0.3333, 0.1816], ["C", 0.8333, 0.6667, 0.1816], ["C", 0.8333, 0.1667, 0.1816], ["Si", 1.0, 0.5, 0.2236], ["Si", 0.1667, 0.8333, 0.2236], ["Si", 0.0, 0.0, 0.2236], ["Si", 0.1667, 0.3333, 0.2236], ["Si", 0.3333, 0.6667, 0.2236], ["Si", 0.3333, 0.1667, 0.2236], ["Si", 0.5, 0.5, 0.2236], ["Si", 0.6667, 0.8333, 0.2236], ["Si", 0.5, 1.0, 0.2236], ["Si", 0.6667, 0.3333, 0.2236], ["Si", 0.8333, 0.6667, 0.2236], ["Si", 0.8333, 0.1667, 0.2236], ["C", 0.1667, 0.6667, 0.2376], ["C", 0.3333, 0.0, 0.2376], ["C", 0.1667, 0.1667, 0.2376], ["C", 0.3333, 0.5, 0.2376], ["C", 0.5, 0.8333, 0.2376], ["C", 0.5, 0.3333, 0.2376], ["C", 0.6667, 0.6667, 0.2376], ["C", 0.8333, 0.0, 0.2376], ["C", 0.6667, 0.1667, 0.2376], ["C", 0.8333, 0.5, 0.2376], ["C", 0.0, 0.8333, 0.2376], ["C", 0.0, 0.3333, 0.2376], ["H", 0.1667, 0.6667, 0.2614], ["H", 0.3333, 0.0, 0.2614], ["H", 0.1667, 0.1667, 0.2614], ["H", 0.3333, 0.5, 0.2614], ["H", 0.5, 0.8333, 0.2614], ["H", 0.5, 0.3333, 0.2614], ["H", 0.6667, 0.6667, 0.2614], ["H", 0.8333, 0.0, 0.2614], ["H", 0.6667, 0.1667, 0.2614], ["H", 0.8333, 0.5, 0.2614], ["H", 0.0, 0.8333, 0.2614], ["H", 0.0, 0.3333, 0.2614], ["O", 0.6048, 0.7081, 0.8131], ["Ga", 0.1764, 0.6822, 0.9383], ["O", 0.2265, 0.8599, 0.794], ["O", 0.5015, 0.334, 0.6889], ["Ga", 0.7011, 0.6699, 0.9363], ["Ga", 0.845, 0.8413, 0.6718], ["O", 0.1622, 0.6574, 0.6923], ["O", 0.1396, 0.9313, 0.8528], ["O", 0.799, 0.0001, 0.801], ["O", 0.9959, 0.8322, 0.6922], ["O", 0.6421, 0.3169, 0.8528], ["Ga", 0.5356, 0.141, 0.8257], ["O", 0.6327, 0.136, 0.695], ["Ga", 0.3271, 0.7996, 0.817], ["Ga", 0.4777, 0.335, 0.9369], ["O", 0.4902, 0.6344, 0.7479], ["O", 0.6571, 0.3347, 0.6451], ["O", 0.1272, 0.5785, 0.9045], ["Si", 0.2667, 0.0484, 0.8733], ["O", 0.354, 0.1683, 0.9632], ["Ga", 0.1361, 0.9528, 0.8136], ["O", 0.7568, 0.7961, 0.9027], ["O", 0.6697, 0.985, 0.911], ["O", 0.3095, 0.643, 0.963], ["O", 0.1604, 0.4914, 0.7429], ["Ga", 0.3388, 0.0048, 0.7596], ["O", 0.0038, 0.5105, 0.9629], ["Ga", 0.3381, 0.5004, 0.9418], ["Ga", 0.5968, 0.5317, 0.8255], ["Ga", 0.9928, 0.156, 0.6709], ["Ga", 0.3357, 0.8319, 0.6994], ["O", 0.9823, 0.9959, 0.6444], ["O", 0.8274, 0.9953, 0.6897], ["O", 0.8262, 0.6718, 0.9634], ["O", 0.8251, 0.351, 0.9061], ["O", 0.8558, 0.1928, 0.9629], ["O", 0.228, 0.9997, 0.9075], ["Ga", 0.328, 0.3155, 0.672], ["Ga", 0.838, 0.5051, 0.7314], ["Ga", 0.9476, 0.9996, 0.7778], ["O", 0.5021, 0.163, 0.7432], ["O", 0.9881, 0.4898, 0.849], ["O", 0.8307, 0.1518, 0.6454], ["Ga", 0.6667, 0.8967, 0.8301], ["Ga", 0.539, 0.8616, 0.9377], ["Ga", 0.321, 0.3741, 0.8747], ["O", 0.9857, 0.616, 0.7598], ["O", 0.3097, 0.21, 0.8628], ["O", 0.3198, 0.8306, 0.7413], ["O", 0.9574, 0.1007, 0.9076], ["O", 0.3, 0.3135, 0.7484], ["O", 0.1322, 0.1138, 0.7982], ["O", 0.1671, 0.3309, 0.6454], ["O", 0.1607, 0.1649, 0.6904], ["Ga", 0.6662, 0.0017, 0.6715], ["Ga", 0.6686, 0.4893, 0.6702], ["O", 0.367, 0.8465, 0.9181], ["O", 0.9479, 0.8421, 0.8019], ["Ga", 0.0067, 0.1603, 0.9446], ["O", 0.4872, 0.4879, 0.9647], ["O", 0.1872, 0.8319, 0.9619], ["O", 0.415, 0.0331, 0.8633], ["O", 0.5189, 0.7946, 0.863], ["Ga", 0.446, 0.6101, 0.7881], ["Ga", 0.3142, 0.2525, 0.7846], ["O", 0.4971, 0.9889, 0.963], ["Ga", 0.6784, 0.698, 0.733], ["Ga", 0.0165, 0.6821, 0.6714], ["Ga", 0.1813, 0.6636, 0.7594], ["Ga", 0.8351, 0.3512, 0.9449], ["O", 0.8243, 0.6674, 0.6455], ["O", 0.5051, 0.2008, 0.9159], ["O", 0.5177, 0.0189, 0.6455], ["O", 0.8412, 0.5332, 0.6917], ["O", 0.6754, 0.3378, 0.9647], ["O", 0.7669, 0.5443, 0.8129], ["Ga", 0.5698, 0.6823, 0.8839], ["Ga", 0.6593, 0.3384, 0.8936], ["O", 0.4003, 0.1418, 0.7991], ["Si", 0.1344, 0.5513, 0.8686], ["O", 0.3359, 0.4937, 0.6905], ["O", 0.2454, 0.7209, 0.8548], ["O", 0.2152, 0.4577, 0.8653], ["O", 0.5026, 0.8278, 0.6896], ["Ga", 0.3232, 0.4728, 0.7316], ["O", 0.4854, 0.663, 0.9209], ["O", 0.6385, 0.4897, 0.9163], ["O", 0.6607, 0.0435, 0.7498], ["O", 0.297, 0.6493, 0.7925], ["O", 0.6643, 0.6731, 0.6916], ["O", 0.3447, 0.1798, 0.6446], ["O", 0.1637, 0.3348, 0.9628], ["O", 0.5198, 0.516, 0.8636], ["Ga", 0.4961, 0.6683, 0.669], ["O", 0.4248, 0.4354, 0.8036], ["O", 0.6529, 0.8138, 0.9634], ["O", 0.3287, 0.9996, 0.6916], ["O", 0.5043, 0.5072, 0.6451], ["O", 0.0227, 0.3249, 0.6928], ["O", 0.7327, 0.2423, 0.8075], ["Ga", 0.1562, 0.4978, 0.6704], ["O", 0.0133, 0.5095, 0.6456], ["Ga", 0.7796, 0.1361, 0.7811], ["Ga", 0.9933, 0.3153, 0.7327], ["Ga", 0.8156, 0.4134, 0.8302], ["Si", 0.8023, 0.9754, 0.8952], ["O", 0.7179, 0.5579, 0.7503], ["Ga", 0.3624, 0.0233, 0.9355], ["Si", 0.6409, 0.1598, 0.731], ["O", 0.8009, 0.979, 0.86], ["O", 0.1749, 0.0004, 0.7461], ["O", 0.0038, 0.0117, 0.9641], ["O", 0.3291, 0.3614, 0.9163], ["O", 0.956, 0.1847, 0.7617], ["O", 0.8371, 0.8356, 0.7525], ["Ga", 0.1613, 0.0027, 0.7058], ["Ga", 0.4885, 0.159, 0.6707], ["O", 0.3294, 0.6431, 0.645], ["Ga", 0.865, 0.6873, 0.7778], ["Ga", 0.4047, 0.8639, 0.8775], ["O", 0.1483, 0.8154, 0.6444], ["O", 0.8048, 0.3169, 0.737], ["O", 0.5198, 0.952, 0.8189], ["O", 0.6607, 0.8263, 0.6447]]}, "definitions": "The barrier for holes is the channel's valence edge less the insulator's, and that for electrons is the insulator's conduction edge less the channel's. By our own rule, the glass's valence edge passes over one filled level for every 20 anions, which in oxides usually puts it 0.2 to 0.7 eV under the highest, and with nitrogen can put it further. Its conduction edge passes over up to as many empty levels that are spread over fewer than ten atoms.", "run_times": ["r²SCAN and HSE06 on the channel's crystal (8 atoms): 8 s on 16 vCPUs (Intel Xeon).", "melt, quench and vibrations of the glass with PET-MAD, 6 runs (125 atoms): 2,671 to 3,158 s each on 4 vCPUs (AMD EPYC).", "r²SCAN relaxation of the glass in the DFT code, 6 runs (125 atoms): 157 to 601 s each on 16 vCPUs (AMD EPYC, Intel Xeon).", "levels of the glass in the DFT code, once with HSE06 and twice with dielectric-dependent PBE0, 6 runs (125 atoms): 372 to 672 s each on 16 vCPUs (AMD EPYC).", "melt and quench of the insulator on the channel with PET-MAD, 10 runs (292 atoms): 791 to 5,777 s each on 16 vCPUs (AMD EPYC, Intel Xeon).", "r²SCAN relaxation of the stack in the DFT code, 10 runs (388 atoms): 163 to 509 s each on 16 vCPUs (AMD EPYC, Intel Xeon)."]}